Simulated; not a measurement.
{"formula": "GdBiV2O8", "space_group": "I-4m2", "property": "relaxed structure and formation energy", "method": {"name": "r²SCAN", "program": "dft", "known_error": "On oxides and halides in our tests, it missed measured formation enthalpies by 0.07 eV per atom and volumes by 1% on average. Its competing phases and elements may have used any of our builds. Put on one zero, their energies agreed within 0.13 meV per atom in nine of ten, but about one magnetic run in fifty ended in another state."}, "notes": ["A learned potential took the relaxation's first steps, and DFT finished it. No distortion of lower symmetry was looked for, except any that an order of spins or orbitals brings, so the crystal may be unstable against one.", "The values with spin–orbit coupling rest on a further run, with no atom moved and the spins started along c. All the others leave it out. In our tests on four compounds of Pb, formation energies lay 0.12 eV per atom below measured enthalpies on average without the coupling, and 0.03 below with it.", "The hull is built from a list of measured and predicted phases of these elements, in the same method. Most of those were relaxed by a learned potential and then loosely by DFT, which in a few left the potential's cell as it was.", "In our tests the cohesive energies of 22 transition metals missed by 0.4 eV per atom on average, and a compound carries its elements' errors in proportion.", "Without spin–orbit coupling, which lowers free atoms of Tl, Pb, Bi and Po, the cohesive energy is too high.", "A label such as V1 counts that element's sites, in the structure's order.", "Our list of phases has no other structure of this formula, so none was compared.", "r²SCAN can choose the wrong magnetic order, or give one to a crystal that really has none."], "caution": "Some of these results are doubtful; see the notes after them.", "values": {"formation_energy_eV_per_atom": -2.681, "energy_above_hull_meV_per_atom": 2, "cohesive_energy_eV_per_atom": 5.88, "band_gap_eV": 3.11, "gap_is_direct": false, "least_direct_gap_eV": 3.48, "density_g_per_cm3": 5.88, "volume_Å3_per_atom": 14.04, "magnetic_order": "ferromagnetic", "kind_of_order_is_decided_in_this_method": false, "net_moment_μB_per_formula_unit": 7.0, "formation_energy_with_spin_orbit_eV_per_atom": -2.633, "band_gap_with_spin_orbit_eV": 3.08, "dimensions_of_bonding": 3, "is_polar": false, "nearest_neighbours_Å": {"V–O": 1.71, "Gd–O": 2.36, "Bi–O": 2.38}, "neighbours": {"Gd": "8 O (4 at 2.36 and 4 at 2.47 Å) [distorted GdO₈ triangular dodecahedron]", "Bi": "8 O (4 at 2.38 and 4 at 2.50 Å)", "V1": "4 O at 1.71 Å [VO₄ tetrahedron, angles 100 to 115°]", "V2": "4 O at 1.71 Å [VO₄ tetrahedron, angles 102 to 113°]", "O1": "1 V at 1.71 Å, 1 Bi at 2.38 Å and 1 Gd at 2.47 Å", "O2": "1 V at 1.71 Å, 1 Gd at 2.36 Å and 1 Bi at 2.50 Å"}, "shortest_distances_of_other_pairs_Å": {"Gd–V": 3.2, "Bi–V": 3.2, "Gd–Bi": 3.97, "V–V": 3.97}, "lowest_mixture_of_other_formulas": [{"formula": "BiVO4", "space_group": "I4_1/a", "share_of_atoms": 0.5, "formation_energy_eV_per_atom": -2.116, "structure_is_from": "the Materials Project"}, {"formula": "GdVO4", "space_group": "I4_1/amd", "share_of_atoms": 0.5, "formation_energy_eV_per_atom": -3.251, "structure_is_from": "the Materials Project"}], "energy_above_that_mixture_meV_per_atom": 2}, "measured": ["Measured on GdV2BiO8 (alloy, I41/amd): band gap 2.6 eV (diffuse reflectance)."], "structure": {"cell": {"a": 7.261, "c": 6.39}, "sites": [["Gd", "2a", 0, 0, 0], ["Bi", "2c", 0, 0.5, 0.25], ["V", "2b", 0, 0, 0.5], ["V", "2d", 0, 0.5, 0.75], ["O", "8i", 0.1798, 0, 0.6726], ["O", "8i", 0.3168, 0, 0.0811]], "relaxed_in": "r²SCAN", "before_relaxation": {"source": "a calculated one, made by putting other elements into a structure from the Materials Project or the Crystallography Open Database and relaxing it with the learned potential PET-OMat", "space_group": "I-4m2", "cell": {"a": 7.337, "c": 6.469}, "sites": [["Gd", "2a", 0, 0, 0], ["Bi", "2c", 0, 0.5, 0.25], ["V", "2b", 0, 0, 0.5], ["V", "2d", 0, 0.5, 0.75], ["O", "8i", 0.1805, 0, 0.6752], ["O", "8i", 0.3158, 0, 0.079]]}}, "notes_on_the_results": {"notes": ["The lowest orders that were compared lie within 1 meV per magnetic atom of each other, so in this method the crystal would order only below about 10 K, if at all, unless other pairs of spins couple more strongly.", "Through its 8 O, Gd shares edges with 4 Bi and 2 V, and corners with 4 V. Through its 8 O, Bi shares edges with 4 Gd and 2 V, and corners with 4 V. Through its 4 O, V1 shares edges with 2 Gd, and corners with 4 Bi. Through its 4 O, V2 shares edges with 2 Bi, and corners with 4 Gd.", "The formation energy is relative to ferromagnetic hcp Gd, rhombohedral Bi, bcc V and O₂ molecules.", "The relaxed crystal is itself among the listed phases, one built by analogy with a form of SmBiV₂O₈.", "The magnetic order is undecided, since the lowest states are too close to rank with confidence.", "The band gap is indirect, from the zone-boundary point k = (0.5, 0.5, 0.5) to Γ. Both edges of the gap belong to the majority spin. The least direct gap within one spin lies at a point near k = (0.4, 0.4, 0.5). Here k is in the reciprocal axes of the conventional cell.", "Without spin–orbit coupling, a wide gap in r²SCAN of an oxide of Bi is typically within about 10% of the measured edge of absorption."]}, "run_times": {"relaxation_and_ground_state": ["r²SCAN single point, 7 runs (spin-polarised): from 10 s (12 atoms, 4×4×4 k-mesh, light settings) to 3.5 min (48 atoms, 4×4×4 k-mesh) on 4 vCPUs, summing to 5.8 min.", "r²SCAN single point, 3 runs (spin-polarised): from 8 s (24 atoms, 32 k-points, light settings) to 34 s (24 atoms, 128 k-points) on 16 vCPUs, summing to 56 s.", "r²SCAN relaxation (12 atoms, 4×4×4 k-mesh, spin-polarised, 7 steps): 93 s on 4 vCPUs (AMD EPYC 7571).", "r²SCAN single point with band energies, 2 runs (12 atoms, spin-polarised): 13 s (32 k-points, bands at 11 k-points) and 40 s (256 k-points, bands at 60 k-points) on 4 vCPUs (Intel Xeon 6975P-C).", "r²SCAN single point with band energies (12 atoms, 256 k-points, bands at 26 k-points, spin-polarised): 15 s on 16 vCPUs (AMD EPYC).", "r²SCAN+SOC single point with band energies (12 atoms, 32 k-points, bands at 11 k-points): 39 s on 4 vCPUs (Intel Xeon 6975P-C).", "Together these used 54 vCPU-minutes."]}}